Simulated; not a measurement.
{"formula": "CaS", "space_group": "Fm-3m", "property": "relaxed structure and ground state", "method": {"name": "vdW-DF2", "program": "VASP 6.6.1", "in_general": "The crystal is relaxed with density functional theory in VASP, a plane-wave PAW code, using vdW-DF2, a nonlocal van der Waals functional, with spin. DFT starts from a learned potential's guess (PET-MAD or PET-OMat) where that lies near the starting structure, and from the starting structure too where the guess goes far. A few collinear magnetic orders are tried wherever a moment survives, and the relaxation keeps the starting symmetry unless such an order lowers it. All this is at 0 K, for perfectly ordered crystals, without zero-point energy, spin–orbit coupling or a Hubbard U. VASP gives the energies, forces and stresses, and our own optimiser moves the atoms and the cell, with the stress corrected for the finite cutoff."}, "structure": {"cell": {"a": 5.777}, "sites": [["Ca", "4a", 0, 0, 0], ["S", "4b", 0.5, 0.5, 0.5]], "relaxed_in": "vdW-DF2", "starting_structure": "a measured one from the Crystallography Open Database", "before_relaxation": {"space_group": "Fm-3m", "cell": {"a": 5.69}, "sites": [["Ca", "4a", 0, 0, 0], ["S", "4b", 0.5, 0.5, 0.5]]}}, "values": {"volume_Å3_per_atom": 24.09, "density_g_per_cm3": 2.49, "formation_energy_eV_per_atom": -2.429, "band_gap_eV": 2.53, "least_direct_gap_eV": 3.28, "magnetic_order": "none"}, "measured": ["Measured at an unlisted temperature: a = 5.690 Å (Wyckoff, Crystal Structures, volume 1, 1963; COD 9008606). The relaxed volume is 4.7% larger."], "notes_on_the_results": {"notes": ["Relaxed CaS: space group Fm-3m, 2 atoms in the primitive cell, 24.09 Å³ per atom, 2.49 g/cm³", "Neighbours: Ca has 6 S at 2.89 Å [CaS₆ octahedron]. S has 6 Ca at 2.89 Å.", "Formation energy: −2.429 eV per atom, from fcc Ca (space group Fm-3m) and orthorhombic S₈ (space group Fddd).", "Magnetism: no moments survive from a start with parallel spins.", "Band gap (vdW-DF2): 2.53 eV, indirect, from Γ to X. The least direct gap is 3.28 eV, at X."]}, "run_times": {"this_calculation": ["VASP, vdW-DF2 single point, 2 runs (2 atoms): 9 s (432 k-points) and 17 s (5×5×5 k-mesh, spin-polarised, light settings) on 16 vCPUs.", "The learned potential PET-OMat, finite-difference Hessian to precondition DFT's relaxation (2 atoms): 9 s on 4 vCPUs (AMD EPYC).", "VASP, vdW-DF2 relaxation (2 atoms, 5×5×5 k-mesh, 3 steps): 17 s on 16 vCPUs (Intel Xeon).", "VASP, vdW-DF2 single point with band energies (2 atoms, 6×6×6 k-mesh, bands at 51 k-points): 17 s on 16 vCPUs (AMD EPYC).", "Together these used 17 vCPU-minutes."]}}